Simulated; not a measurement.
{"formula": "Al2SeO6", "space_group": "Pnnm", "property": "Seebeck coefficient against doping and temperature", "of": {"carriers": "holes"}, "method": {"name": "Boltzmann equation at a constant relaxation time, on HSE06's bands with spin–orbit coupling, as our own script fitted them to its levels and r²SCAN's", "program": "The DFT code and BoltzTraP2 26.3.1", "known_error": "In our only tests with gaps over 1 eV in r²SCAN, on three oxides and TiCoSb, whose gaps reach 2.2 eV, it fell short of all 14 measured coefficients, typically by a third."}, "notes": ["BoltzTraP2 interpolated the bands from 100 k-points that symmetry leaves distinct, and misses further points near the edges by about 2 meV.", "Each mass is that of one parabolic band with as many holes and the same conductivity or Seebeck coefficient.", "The values without an axis are for grains of all orientations side by side.", "While one sign of carrier conducts, the coefficient depends on how the relaxation time changes with energy, and not on its length. The second set of values has scattering in proportion to the density of states, which in doped crystals missed measurements by more, nearly always falling short, and sometimes had the wrong sign.", "The highest power factor is sought among the dopings of 10¹⁷ to 10²¹ per cm³ that give the coefficient the carriers' own sign, and leave the Fermi level within 0.5 eV of the gap.", "Doping only moves the Fermi level in the static crystal's bands, which is crude at 10²¹ per cm³. Phonon drag and polarons are left out, and whether the crystal can be so doped or so heated isn't calculated.", "The remaining notes are on the crystal's structure and ground state.", "The gap in r²SCAN is typically 20 to 30% too narrow, by our tests."], "structure": {"cell": {"a": 4.474, "b": 4.775, "c": 7.928}, "sites": [["Al", "4e", 0, 0, 0.1912], ["Se", "2c", 0, 0.5, 0], ["O", "4g", 0.1995, 0.1852, 0], ["O", "8h", 0.2257, 0.6632, 0.163]], "relaxed_in": "r²SCAN", "starting_structure": "a calculated one from the Alexandria database"}, "values": {"net_doping_per_cm3": [1e+18, 1e+19, 1e+20, 1e+21], "seebeck_coefficient_microvolt_per_K": {"300 K": [579, 382, 193, 58], "600 K": [670, 472, 277, 107], "900 K": [722, 524, 328, 146]}, "seebeck_coefficient_with_scattering_by_density_of_states_microvolt_per_K": {"300 K": [526, 329, 147, 28], "600 K": [614, 416, 223, 57], "900 K": [663, 465, 269, 86]}, "seebeck_coefficient_by_axis_microvolt_per_K": {"a": {"300 K": [579, 382, 194, 60], "600 K": [673, 475, 281, 112], "900 K": [733, 534, 338, 161]}, "b": {"300 K": [578, 380, 193, 60], "600 K": [671, 473, 278, 110], "900 K": [726, 528, 332, 152]}, "c": {"300 K": [579, 382, 193, 57], "600 K": [668, 470, 275, 104], "900 K": [716, 518, 321, 136]}}, "conductivity_over_relaxation_time_1e18_per_ohm_m_s": {"300 K": [0.016, 0.16, 1.6, 14], "600 K": [0.015, 0.15, 1.4, 13], "900 K": [0.013, 0.13, 1.3, 11]}, "conductivity_over_relaxation_time_by_axis_1e18_per_ohm_m_s": {"a": {"300 K": [0.013, 0.13, 1.3, 12], "600 K": [0.012, 0.12, 1.2, 11], "900 K": [0.011, 0.11, 1.1, 9.7]}, "b": {"300 K": [0.0072, 0.072, 0.71, 6.2], "600 K": [0.0066, 0.066, 0.65, 5.8], "900 K": [0.0058, 0.058, 0.57, 5.1]}, "c": {"300 K": [0.028, 0.28, 2.7, 23], "600 K": [0.025, 0.25, 2.5, 21], "900 K": [0.022, 0.22, 2.1, 18]}}, "fermi_level_below_the_valence_band_top_eV": {"300 K": [-0.11, -0.05, 0.02, 0.17], "600 K": [-0.28, -0.16, -0.03, 0.15], "900 K": [-0.47, -0.29, -0.11, 0.12]}, "conductivity_mass_in_electron_masses": {"300 K": [1.7, 1.8, 1.8, 2.0], "600 K": [1.9, 1.9, 1.9, 2.2], "900 K": [2.2, 2.2, 2.2, 2.6]}, "seebeck_mass_in_electron_masses": {"300 K": [1.9, 1.9, 2.0, 2.0], "600 K": [2.0, 2.0, 2.0, 2.0], "900 K": [2.0, 2.0, 2.0, 2.0]}, "highest_power_factor_over_relaxation_time_1e10_W_per_m_K2_s": {"300 K": 6.4, "600 K": 16, "900 K": 24}, "doping_at_that_power_factor_per_cm3": {"300 K": 2e+20, "600 K": 5e+20, "900 K": 8e+20}, "seebeck_coefficient_at_that_power_factor_microvolt_per_K": {"300 K": 136, "600 K": 152, "900 K": 165}, "gap_of_these_bands_eV": 4.82}, "ground_state": {"method": "r²SCAN", "program": "dft", "energy_above_hull_meV_per_atom": 38, "magnetic_order": "none"}, "notes_on_the_results": {"notes": ["The bands are r²SCAN's, corrected by a fit to HSE06's own levels at 40 k-points. Near the edges the fit misses a point that is left out of it by about 3 meV, on average.", "The bands have a gap of 4.82 eV, against a gap of 3.47 eV in r²SCAN with spin–orbit coupling.", "Within 0.3 eV of their top, the valence bands have maxima at Γ (one valley)."]}, "run_times": {"this_property": ["r²SCAN+SOC single point with band energies, 6 runs (18 atoms, 75 k-points): from 7 s (bands at 2 k-points) to 16 s (bands at 52 k-points) on 16 vCPUs (AMD EPYC), summing to 63 s.", "Gaussian-process model of a hybrid's correction to the bands, 3 runs: 1 to 2 s each on 4 vCPUs (AMD EPYC), summing to 5 s.", "HSE06+SOC single point with band energies, 2 runs (18 atoms, 24 k-points, light settings): 56 s (bands at 12 k-points) and 78 s (bands at 18 k-points) on 16 vCPUs (AMD EPYC).", "BoltzTraP2, band interpolation and Boltzmann transport (18 atoms, 10 bands, 100 irreducible k-points): 5 s on 4 vCPUs (AMD EPYC).", "BoltzTraP2, band interpolation and search for valleys (18 atoms, 10 bands, 100 irreducible k-points): 3 s on 4 vCPUs (AMD EPYC).", "Together these used 53 vCPU-minutes."]}}